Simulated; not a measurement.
{"formula": "BaDy2NiO5", "space_group": "Immm", "property": "magnetic ground state among collinear orders", "method": {"name": "r²SCAN+U (U = 2.4 eV on Ni)", "program": "our DFT code", "known_error": "On oxides and halides with a U in our tests, it told rightly whether a magnet has a net moment or is an antiferromagnet in 158 of 184, missed measured ordered moments by 0.3 μB on average, and gave an order to 10 of 11 that really have none. Its competing phases and elements may have used one too. Put on one zero, their energies agreed within 0.13 meV per atom in nine of ten, but about one magnetic run in fifty ended in another state."}, "notes": ["The moments are spins alone, and a site's is that within a sphere whose radius is about 0.4 of its atom's shortest bond.", "A label such as O2 counts that element's sites, in the structure's order.", "Dy is calculated as trivalent, with its 4f electrons held in the core, so their moment and levels are left out. Its PAW file is pslibrary's, regenerated with an added f projector that was set by agreement with VASP.", "In our tests on oxides of divalent Mn or Ni, the gap in r²SCAN with a U was mostly too narrow, by up to 1.8 eV."], "caution": "Some of these results are doubtful; see the notes after them.", "values": {"magnetic_order_without_4f_moments": "antiferromagnetic", "kind_of_order_is_decided_in_this_method": true, "net_moment_without_4f_moments_μB_per_formula_unit": 0.0, "site_moments_without_4f_moments_μB": {"Ni": [1.6, -1.6], "O2": [0.05, -0.05]}, "list_of_orders": [{"order": "the ground state's order (spins opposed in all of the Ni–Ni pairs at 3.77 Å, none at 5.75 Å and half at 6.63 Å)", "energy_meV_per_magnetic_atom": -58}, {"order": "spins opposed in all of the Ni–Ni pairs at 3.77 Å, all at 5.75 Å and half at 6.63 Å", "energy_meV_per_magnetic_atom": -58}, {"order": "spins opposed in none of the Ni–Ni pairs at 3.77 Å, none at 5.75 Å and all at 6.63 Å", "energy_meV_per_magnetic_atom": -0.8}, {"order": "spins opposed in none of the Ni–Ni pairs at 3.77 Å, all at 5.75 Å and half at 6.63 Å", "energy_meV_per_magnetic_atom": -0.5}, {"order": "parallel spins", "energy_meV_per_magnetic_atom": 0}]}, "structure": {"cell": {"a": 3.765, "b": 5.754, "c": 11.338}, "sites": [["Ba", "2a", 0, 0, 0], ["Dy", "4j", 0.5, 0, 0.2971], ["Ni", "2c", 0.5, 0.5, 0], ["O", "2d", 0.5, 0, 0.5], ["O", "8l", 0, 0.2399, 0.3505]], "relaxed_in": "r²SCAN+U (U = 2.4 eV on Ni)", "starting_structure": "a measured one from the Crystallography Open Database"}, "measured": ["The measured magnetic order is antiferromagnetic, doubling the 3.8 Å and 11.4 Å axes, at 1.5 K, by neutron diffraction (quoted by Singh et al., arXiv:1304.4550, 2013). The calculation holds the 4f electrons of Dy in the core, and so leaves out their moments.", "A real order can be non-collinear, or repeat over a longer distance than any of the few arrangements that are calculated."], "ground_state": {"method": "r²SCAN+U", "program": "our DFT code", "energy_above_hull_meV_per_atom": 5}, "notes_on_the_results": {"notes": ["By their coarse meshes of k-points, the list's energies can be several meV off.", "Spins are opposed in all of the Ni–Ni pairs at 3.77 Å. The spins form alternating (101) layers, 3.6 Å apart. The pairs that O bridges at over 140° are Ni–O–Ni at 3.77 Å (180°), all opposed.", "This is the lowest state found from six collinear starts. The list's distances and energies, per Ni, are from rougher runs with fewer k-points, on the structure relaxed from parallel spins. With the full k-points, and relaxed only where that promised a gain, this state lies 58 meV per Ni below parallel spins. Relaxing this order promised next to no gain, so its structure is the one to which the parallel start relaxed. The list leaves out the state without moments, which lies at +1703."]}}